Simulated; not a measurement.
{"formula": "Tl3ZrBr7", "space_group": "Cm", "property": "electric field gradients and quadrupole couplings", "method": {"name": "r²SCAN+rVV10", "program": "our DFT code", "known_error": "In our tests on 74 crystals, 83 quadrupole couplings of various elements lay typically 10% from the measured ones, and within 25% four times in five, though small ones can be far off."}, "notes": ["The gradients are for atoms at rest. Vzz is the tensor's principal value of largest size. A coupling is the size of eQVzz/h, for the isotope's tabulated quadrupole moment Q (Stone, IAEA, INDC(NDS)-0833, 2021). A site's number counts its element's sites in the structure's order.", "Spin–orbit coupling is left out, which can move the gradients at and beside Tl. In our tests it moved some heavy elements' by next to nothing, and Bi's in Bi₂Se₃ by over half.", "We haven't compared a gradient at Tl1 and Tl2 with measurement, so the known error doesn't cover it.", "The remaining notes are on the crystal's structure and ground state.", "The gap of a halide in r²SCAN+rVV10 is typically 25 to 35% too narrow, by our tests."], "values": {"sites": {"Tl1": {"Vzz_1e21_V_per_m2": -7.74, "asymmetry": 0.2}, "Tl2": {"Vzz_1e21_V_per_m2": -18.0, "asymmetry": 0.32}, "Zr": {"Vzz_1e21_V_per_m2": -0.42, "asymmetry": 0.34, "isotope": "91Zr", "quadrupole_coupling_size_MHz": 1.77, "highest_NQR_line_MHz": 0.52}, "Br1": {"Vzz_1e21_V_per_m2": 13.0, "asymmetry": 0.35, "Vzz_axis": "towards a neighbouring Zr", "isotope": "79Br", "quadrupole_coupling_size_MHz": 96.8, "highest_NQR_line_MHz": 49.4}, "Br2": {"Vzz_1e21_V_per_m2": 13.0, "asymmetry": 0.33, "Vzz_axis": "towards a neighbouring Zr", "isotope": "79Br", "quadrupole_coupling_size_MHz": 96.7, "highest_NQR_line_MHz": 49.2}, "Br3": {"Vzz_1e21_V_per_m2": -15.6, "asymmetry": 0.65, "Vzz_axis": "at 87° to its shortest bond (to Tl)", "isotope": "79Br", "quadrupole_coupling_size_MHz": 116, "highest_NQR_line_MHz": 62.1}, "Br4": {"Vzz_1e21_V_per_m2": 11.5, "asymmetry": 0.18, "Vzz_axis": "towards a neighbouring Zr", "isotope": "79Br", "quadrupole_coupling_size_MHz": 86.0, "highest_NQR_line_MHz": 43.2}, "Br5": {"Vzz_1e21_V_per_m2": 12.1, "asymmetry": 0.29, "Vzz_axis": "towards a neighbouring Zr", "isotope": "79Br", "quadrupole_coupling_size_MHz": 90.5, "highest_NQR_line_MHz": 45.9}}}, "structure": {"cell": {"a": 11.428, "b": 9.468, "c": 8.56, "beta": 122.41}, "sites": [["Tl", "2a", 0, 0, 0], ["Tl", "4b", 0.0104, 0.3003, 0.5555], ["Zr", "2a", 0.5049, 0, 0.0504], ["Br", "2a", 0.3292, 0, 0.1576], ["Br", "2a", 0.6868, 0, 0.9502], ["Br", "2a", 0.9939, 0, 0.6327], ["Br", "4b", 0.1445, 0.2964, 0.287], ["Br", "4b", 0.3554, 0.1923, 0.7945]], "relaxed_in": "r²SCAN+rVV10", "starting_structure": "a calculated one from the Alexandria database"}, "ground_state": {"method": "r²SCAN+rVV10", "program": "our DFT code", "energy_above_hull_meV_per_atom": 65, "magnetic_order": "none"}, "repeats": [{"of": "a calculation of field gradients", "report": ["Electric field gradients at Br, by VASP in r²SCAN+rVV10, for the crystal at rest. Vzz is the tensor's principal value of largest size, in 10²¹ V/m², and η its asymmetry. C_Q is the size of eQVzz/h, for ⁷⁹Br, which has spin 3/2 and Q = +308.7 mb. Every atom is held where it was in our DFT code's calculation of the field gradients.", "Br1: Vzz = +12.8 towards a neighbouring Zr and η = 0.34, so ⁷⁹Br has C_Q = 95.7 MHz and its NQR line at 48.8 MHz.", "Br2: Vzz = +12.8 towards a neighbouring Zr and η = 0.33, so ⁷⁹Br has C_Q = 95.5 MHz and its NQR line at 48.6 MHz.", "Br3: Vzz = −15.2 at 87° to its shortest bond (to Tl) and η = 0.64, so ⁷⁹Br has C_Q = 113 MHz and its NQR line at 60.4 MHz.", "Br4: Vzz = +11.4 towards a neighbouring Zr and η = 0.18, so ⁷⁹Br has C_Q = 85.3 MHz and its NQR line at 42.9 MHz.", "Br5: Vzz = +12.0 towards a neighbouring Zr and η = 0.29, so ⁷⁹Br has C_Q = 89.7 MHz and its NQR line at 45.5 MHz.", "Of these sites Br3 counts, since its gradient is the largest.", "Vzz at other sites: Tl1 −6.87, Tl2 −16.5, Zr −0.43.", "Spin–orbit coupling is left out, which can move the gradients at and beside Tl.", "In our tests in r²SCAN, gradients of over 10²¹ V/m² differed between the two codes by 2.5% in the median, and by 14% or more at one site in ten.", "The number of sites follows from the structure, which the repeat holds, so it isn't checked."]}], "notes_on_the_results": {"notes": ["By Löwdin's projections, Br1's p orbital along the axis of Vzz holds 1.70 electrons, and the two across it 1.82 each on average; Br2's p orbital along the axis of Vzz holds 1.70 electrons, and the two across it 1.83 each on average; Br3's p orbital along the axis of Vzz holds 1.92 electrons, and the two across it 1.73 each on average. These counts move charge from anions to cations, so they compare only between sites with like neighbours, and to about 0.03 electron. In our tests an imbalance of under 0.2 electron followed the gradient poorly."]}, "run_times": {"this_property": ["Our DFT code, r²SCAN+rVV10 single point with electric field gradients (11 atoms, 100 k-points): 16 s on 16 vCPUs (Intel Xeon).", "Our DFT code, r²SCAN+rVV10 single point (11 atoms, 100 k-points): 22 s on 16 vCPUs (Intel Xeon).", "Together these used 10 vCPU-minutes."]}}